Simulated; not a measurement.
{"formula": "TaZn5", "space_group": "Cmmm", "property": "orbital make-up of the electronic states", "method": {"name": "r²SCAN, with Löwdin's projections of the states", "program": "our DFT code", "known_error": "In our tests on 61 crystals, our DFT code and VASP agreed within 0.05 eV on a centre and 1 point on a share nine times in ten, but another choice of orbitals often changes a share by 10 to 60% of itself, and typically moves a centre by 0.1 eV, or by 0.3 for an early metal's d and 0.7 for a metal's p."}, "notes": ["Our DFT code projects the states on free atoms' orbitals, made orthogonal by Löwdin's method, and our own script averages over energy, so counts and shares are approximate.", "A shell's centre is the mean energy of the middle 80% of its filled states, over all its element's atoms, and its marks are the means around their 10% and 90% points. Its count includes its share of the bonds, so a formally empty shell has one too.", "In our tests against measurement (in arXiv:1505.05245 and arXiv:2007.11150), r²SCAN put the d states of Zn and Cd 1.6 to 3.2 eV too high.", "Energies are from the Fermi level, and states are counted down to −17 eV. A shell may have gaps between its marks, so its centre is a mean and needn't be a level. Weight in a distant band can pull a mark far out, and the centre too.", "Densities of states are of both spins, and are converged to about 5%, except beside narrow peaks and in dips. Those at the Fermi level are averaged over about 0.1 eV, so beside a steep edge they take in its tail.", "The rest of the states lies in shells that aren't named, such as most elements' outer s, or in no orbital, as between the atoms. Most metals' empty p shells aren't projected on, so their neighbours' counts and shares take in part of that weight.", "These states are calculated without spin–orbit coupling, which would split Ta 5d."], "values": {"filled_shells": {"Ta 5d": {"electrons_per_atom": 5.2, "centre_eV": -2.04, "lower_mark_eV": -6.2, "upper_mark_eV": -0.4}, "Zn 3d": {"electrons_per_atom": 10.0, "centre_eV": -7.63, "lower_mark_eV": -8.3, "upper_mark_eV": -7.1}}, "states_at_the_fermi_level_per_eV_per_atom": 0.3, "mean_states_per_eV_per_atom_in_ranges_from_the_fermi_level": {"−1.5 to 0 eV": 0.44, "−0.3 to 0 eV": 0.36, "0 to 0.3 eV": 0.24, "0 to 1.5 eV": 0.27}, "shares_at_the_fermi_level_percent": {"Ta 5d": 60, "Zn 3d": 3, "the rest": 37}, "states_at_the_fermi_level_per_eV_per_atom_of_its_element": {"Ta 5d": 1.08, "Zn 3d": 0.012}}, "structure": {"cell": {"a": 3.884, "b": 11.272, "c": 3.99}, "sites": [["Ta", "2a", 0, 0, 0], ["Zn", "2c", 0.5, 0, 0.5], ["Zn", "4i", 0, 0.3232, 0], ["Zn", "4j", 0, 0.1628, 0.5]], "relaxed_in": "r²SCAN", "starting_structure": "a calculated one from the Alexandria database"}, "ground_state": {"method": "r²SCAN", "program": "our DFT code", "energy_above_hull_meV_per_atom": 60, "magnetic_order": "none"}, "notes_on_the_results": {"notes": ["Within 1.5 eV of the Fermi level the density of states, per eV and atom and averaged over about 0.1 eV, is highest (0.63) at −1.20 eV. Within 1.5 eV of the Fermi level it is lowest (0.22) at +0.30 eV."]}, "run_times": {"this_property": ["Our DFT code, r²SCAN single point with density of states (6 atoms, 900 k-points, 5,508-point k-mesh for the density of states): 17 s on 16 vCPUs (AMD EPYC)."]}}